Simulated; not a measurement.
{"formula": "CsTl(SeO4)2", "space_group": "R-3", "property": "relaxed structure and formation energy", "method": {"name": "r²SCAN", "program": "our DFT code", "known_error": "On oxides and halides in our tests, it missed measured formation enthalpies by 0.07 eV per atom and volumes by 1% on average. Its competing phases and elements may have used any of our builds. Put on one zero, their energies agreed within 0.13 meV per atom in nine of ten, but about one magnetic run in fifty ended in another state."}, "notes": ["A learned potential took the relaxation's first steps, and DFT finished it. No distortion of lower symmetry was looked for, except any that an order of spins or orbitals brings, so the crystal may be unstable against one.", "The values with spin–orbit coupling rest on a further run, with no atom moved. All the others leave it out. In our tests on six compounds, our DFT code and VASP differed by 0.01 eV per atom on average in the coupling's effect on the formation energy.", "The hull is built from a list of measured and predicted phases of these elements, in the same method. Most of those were relaxed by a learned potential and then loosely by DFT, which in a few left the potential's cell as it was.", "Without spin–orbit coupling, which lowers free atoms of Tl, Pb, Bi and Po, the cohesive energy is too high.", "A label such as O1 counts that element's sites, in the structure's order.", "The formation energy is relative to bcc Cs, hcp Tl, trigonal Se and O₂ molecules.", "Our list of phases has no other structure of this formula, so none was compared.", "The gap in r²SCAN is typically 20 to 30% too narrow, by our tests."], "values": {"formation_energy_eV_per_atom": -0.982, "energy_above_hull_meV_per_atom": 0, "cohesive_energy_eV_per_atom": 3.53, "band_gap_eV": 2.73, "gap_is_direct": false, "least_direct_gap_eV": 2.85, "density_g_per_cm3": 4.88, "volume_Å3_per_atom": 17.66, "magnetic_order": "none", "formation_energy_with_spin_orbit_eV_per_atom": -0.97, "band_gap_with_spin_orbit_eV": 2.73, "least_direct_gap_with_spin_orbit_eV": 2.84, "dimensions_of_bonding": 3, "is_polar": false, "nearest_neighbours_Å": {"Se–O": 1.62, "Tl–O": 2.25, "Cs–O": 3.17}, "neighbours": {"Cs": "12 O (6 at 3.17 and 6 at 3.70 Å)", "Tl": "6 O at 2.25 Å [TlO₆ octahedron]", "Se": "4 O (1 at 1.62 and 3 at 1.66 Å) [SeO₄ tetrahedron]", "O1": "1 Se at 1.62 Å and 3 Cs at 3.17 Å", "O2": "1 Se at 1.66 Å, 1 Tl at 2.25 Å (Se–O–Tl 129°) and 1 Cs at 3.70 Å"}, "shortest_distances_of_other_pairs_Å": {"Cs–Se": 4.01}, "lowest_mixture_of_other_formulas": [{"formula": "TlSeO4", "space_group": "R-3", "share_of_atoms": 0.5, "formation_energy_eV_per_atom": -0.776, "structure_is_by_analogy": true}, {"formula": "Cs2Se2O7", "space_group": "C2/c", "share_of_atoms": 0.458, "formation_energy_eV_per_atom": -1.216, "structure_is_by_analogy": true}, {"formula": "O2", "space_group": "C2/m", "share_of_atoms": 0.042, "formation_energy_eV_per_atom": -0.028, "structure_is_from": "the Materials Project"}], "energy_above_that_mixture_meV_per_atom": -35}, "structure": {"cell": {"a": 5.179, "c": 27.374}, "sites": [["Cs", "3a", 0, 0, 0], ["Tl", "3b", 0, 0, 0.5], ["Se", "6c", 0, 0, 0.2357], ["O", "6c", 0, 0, 0.2949], ["O", "18f", 0.0016, 0.3037, 0.2157]], "relaxed_in": "r²SCAN", "before_relaxation": {"source": "a calculated one from the Alexandria database", "space_group": "R-3", "cell": {"a": 5.281, "c": 28.031}, "sites": [["Cs", "3a", 0, 0, 0], ["Tl", "3b", 0, 0, 0.5], ["Se", "6c", 0, 0, 0.2353], ["O", "6c", 0, 0, 0.2941], ["O", "18f", 0.0057, 0.3061, 0.2158]]}}, "notes_on_the_results": {"notes": ["Through its 6 O, Tl shares corners with 6 Se. Through its 4 O, Se shares corners with 3 Tl. That count leaves out Cs.", "The relaxed crystal is itself among the listed phases, one from Alexandria.", "No moments survive from a start with parallel spins.", "The band gap is indirect, from the zone-boundary point k = (0, 0, 1.5) to Γ. The least direct gap lies at a point near k = (0, 0, 0.45). Here k is in the reciprocal axes of the conventional cell."]}, "run_times": {"relaxation_and_ground_state": ["The learned potential PET-MAD, first guess at the structure, which DFT may not use (12 atoms): 13 s on 4 vCPUs (Intel Xeon).", "Our DFT code, r²SCAN single point, 3 runs (12 atoms): from 7 s (32 k-points) to 13 s (196 k-points) on 4 vCPUs, summing to 31 s.", "Our DFT code, r²SCAN relaxation (12 atoms, 49 k-points, 7 steps): 15 s on 4 vCPUs (Intel Xeon).", "Our DFT code, r²SCAN single point with band energies, 3 runs (12 atoms, 49 k-points): from 8 s (bands at 13 k-points) to 9 s (bands at 7 k-points) on 4 vCPUs (Intel Xeon), summing to 26 s.", "Our DFT code, r²SCAN+SOC single point with band energies (12 atoms, 32 k-points, bands at 10 k-points): 7 s on 16 vCPUs (AMD EPYC).", "Together these used 7.5 vCPU-minutes."]}}